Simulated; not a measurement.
{"material": "amorphous Si₆₈Ca₂₆B₆ oxynitride with 45% N", "nominal_atomic_percent": {"B": 2.5, "Ca": 10.85, "N": 26.22, "O": 32.04, "Si": 28.38}, "how_its_cells_were_made": "The learned potential PET-MAD-S 1.6 cooled 6 melts of about 101 atoms (starting temperature 3800 to 4400 K) at 100 to 120 K/ps, with its pressure corrected to DFT's, to 45% of their starting temperature, and then to 300 K in a few ps. VASP, in r²SCAN+rVV10 without spin, then relaxed each glass's atoms and volume at 0 K. Springs kept the hot anions from pairing. So fast a quench leaves more disorder than a real glass has, and the composition may really crystallise or unmix.", "cell": "Number 6 of 6. One cell's values scatter about the glass's.", "atoms_in_the_cell": {"B": 2, "Ca": 11, "N": 26, "O": 31, "Si": 28}, "structure": {"method": "A learned potential's quench, last relaxed in r²SCAN+rVV10 by our DFT code.", "cubic_cell_side_angstrom": 10.769, "positions_angstrom": {"B": [[7.06, 6.15, 2.0], [8.56, 0.1, 10.06]], "Ca": [[0.13, 9.08, 3.92], [10.51, 2.98, 8.42], [10.25, 10.32, 7.23], [0.62, 6.07, 6.42], [6.57, 5.44, 7.64], [7.95, 9.48, 2.34], [1.12, 4.49, 1.49], [6.01, 7.71, 10.75], [4.51, 4.24, 1.33], [2.91, 1.31, 10.38], [4.09, 9.4, 5.02]], "N": [[6.34, 5.54, 0.89], [6.06, 1.83, 4.99], [8.18, 5.23, 9.39], [0.61, 1.61, 6.41], [4.51, 2.78, 7.33], [6.13, 9.94, 0.82], [2.11, 2.75, 2.73], [2.08, 9.99, 6.18], [9.6, 10.2, 0.14], [3.3, 1.55, 5.13], [0.96, 0.31, 1.63], [2.01, 8.58, 2.77], [8.43, 10.6, 8.71], [2.27, 6.42, 9.16], [3.96, 5.62, 6.88], [7.33, 6.76, 5.69], [5.0, 0.01, 6.71], [5.33, 1.08, 9.41], [10.29, 7.27, 10.14], [7.79, 1.15, 10.73], [7.66, 1.7, 2.8], [1.0, 8.72, 8.26], [10.37, 2.23, 3.72], [8.76, 1.98, 5.56], [3.07, 4.17, 5.13], [3.46, 10.29, 1.0]], "O": [[8.07, 3.65, 0.79], [10.46, 4.11, 6.1], [5.57, 1.82, 1.3], [3.21, 7.03, 4.53], [1.21, 8.76, 0.22], [4.72, 2.93, 3.23], [6.01, 3.72, 9.66], [9.43, 6.66, 7.58], [1.35, 0.35, 4.07], [2.09, 4.02, 7.92], [9.12, 10.48, 3.99], [9.92, 8.33, 1.99], [7.87, 7.9, 9.26], [4.6, 8.31, 2.6], [2.95, 3.88, 10.49], [5.07, 6.59, 9.05], [9.95, 2.03, 1.09], [7.52, 5.39, 3.12], [3.01, 5.98, 2.08], [5.98, 9.28, 8.62], [7.26, 7.47, 1.96], [3.34, 10.22, 8.77], [10.09, 7.59, 5.36], [5.22, 0.05, 3.21], [7.17, 4.23, 5.6], [5.31, 5.6, 4.36], [8.27, 8.91, 6.85], [0.63, 1.28, 9.79], [7.06, 2.59, 7.56], [0.5, 4.47, 9.96], [3.53, 8.12, 7.35]], "Si": [[3.17, 7.4, 2.84], [8.91, 1.3, 3.97], [4.93, 10.51, 8.32], [10.25, 8.61, 0.49], [6.94, 5.55, 4.62], [10.38, 2.63, 5.46], [2.01, 4.7, 9.46], [5.75, 2.53, 8.56], [7.26, 2.62, 5.89], [3.24, 2.85, 3.98], [2.42, 9.33, 7.65], [1.09, 7.69, 9.53], [5.88, 1.66, 3.16], [1.82, 0.75, 5.61], [7.6, 9.24, 8.32], [0.98, 1.49, 2.95], [4.75, 1.49, 6.04], [8.99, 6.66, 9.18], [6.15, 0.74, 0.18], [8.31, 2.15, 1.24], [3.38, 3.97, 6.86], [8.73, 7.44, 6.22], [4.8, 9.86, 1.87], [2.02, 9.68, 1.52], [7.19, 4.6, 10.58], [3.75, 6.74, 8.19], [10.7, 0.75, 0.37], [3.92, 5.68, 5.14]]}}, "density": {"method": "The volume that VASP's r²SCAN+rVV10 gave after the learned potential's quench.", "known_error": "It was 4% from the measured density (root mean square) in 45 oxide glasses and dense films.", "g_per_cm3": 2.8}, "thermal_conductivity": {"method": "Calculated by the harmonic theory of Allen and Feldman, in r²SCAN+rVV10 without spin, by our plane-wave PAW DFT code. That relaxed the cell's atoms again at its volume, to 0.003 eV/Å, and found its force constants by perturbation theory, at 500 eV and Γ. They were interpolated to 4×4×4 wavevectors, with the long-ranged forces of the Born charges. A mode's diffusivity sums its couplings to the others by the heat flux, and we gave that sum's delta function a Gaussian's standard deviation of 1.5 meV, which is four spacings of the lower half of the modes. The modes have Bose–Einstein statistics, and the structure is frozen at every temperature. Anharmonicity, the long free paths of sound waves, any electrons' heat and a film's interfaces are left out.", "known_error": "It usually reads low, and it failed its check on films. For about 55 bulk oxide glasses at room temperature, it gave a median 0.8 of the measured value, and 0.65 to 1.1 for eight in ten. About a quarter of those were measured as diffusivities, which we multiplied by our own heat capacities. For 19 oxide and nitride films the median was 0.8 too, but that range was 0.5 to 1.6, and it predicted the changes between one laboratory's films no better than assuming none. In–Zn and In–Ga–Zn oxides read 0.45 to 0.75, and no oxide of Hf or Zr could be checked. Other temperatures are nearly unchecked, and the cold values can be much lower still, as Si₃N₄'s was at 100 K.", "at_300_k_w_per_m_k": 1.0, "along_x_y_and_z_at_300_k_w_per_m_k": [0.984, 0.996, 1.02], "by_temperature_w_per_m_k": {"100 K": 0.458, "150 K": 0.665, "200 K": 0.813, "250 K": 0.921, "300 K": 1.0, "400 K": 1.11, "500 K": 1.17, "600 K": 1.21}}, "dielectric_response": {"method": "Perturbation theory in r²SCAN+rVV10 by our DFT code, on a shifted 2×2×2 mesh, with the ions' part from the harmonic modes at Γ. One soft mode can dominate that part in a cell.", "known_error": "These weren't themselves checked against measurements. In 356 oxide cells both constants were a median 2% above those of a method in VASP, whose static constant erred by about 25% against measured oxides. That one was 1.6 to 1.8 times too high for five of nine films with much La or Zr, and only 0.4 to 0.6 of the four highest measured constants, those of Nb₂O₅, SrTa₂O₆, LaLuO₃ and a bismuth borate.", "electronic_dielectric_constant": 3.18, "static_dielectric_constant": 9.26, "mean_born_charges_e": {"B": 2.08, "Ca": 2.43, "N": -2.24, "O": -1.93, "Si": 3.11}}, "run_times": ["r²SCAN+rVV10 relaxation, perturbation theory with a field and Allen–Feldman sums in our DFT code (98 atoms): 424 s on 16 vCPUs (Intel Xeon)."]}